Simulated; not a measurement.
{"formula": "Ba6RhAg2", "space_group": "P2_1/c", "property": "Bader charges", "method": {"name": "r²SCAN, with Bader's analysis of the density", "program": "our DFT code", "known_error": "In our tests on over 100 crystals, our DFT code's and VASP's mean charges of an element differed by 0.01 e in the median, and by about 0.3 e at most, in perchlorates, where our DFT code's match a calculation with all the electrons."}, "notes": ["Sites are numbered by element in the order of the structure's list, and are given only where an element's atoms differ by 0.05 e or more.", "A Bader charge is not an oxidation state: in a salt it's usually smaller, and in an alloy it also counts how the atoms share the space.", "Our own script averages the atoms' charges, and gives any maximum of the density on a bond between two like atoms of a non-metal or metalloid to those atoms.", "Electrons between the atoms, as in an electride, count as an atom's unless the density has a maximum there."], "caution": "The crystal's structure or ground state is in some doubt; see the notes after the results.", "values": {"mean_charges_e": {"Ba": 0.82, "Rh": -1.87, "Ag": -1.54}, "charges_of_unlike_sites_e": {"Ba1": 0.79, "Ba2": 0.86, "Ba3": 0.82}, "mean_basin_volumes_Å3": {"Ba": 42.9, "Rh": 39.8, "Ag": 52.9}}, "structure": {"cell": {"a": 7.893, "b": 8.816, "c": 13.756, "beta": 122.64}, "sites": [["Ba", "4e", 0.1015, 0.0413, 0.2419], ["Ba", "4e", 0.2272, 0.6968, 0.0665], ["Ba", "4e", 0.3779, 0.1686, 0.0617], ["Rh", "2a", 0, 0, 0], ["Ag", "4e", 0.3057, 0.1112, 0.7551]], "relaxed_in": "r²SCAN", "starting_structure": "a calculated one from the Open Quantum Materials Database"}, "ground_state": {"method": "r²SCAN", "program": "our DFT code", "energy_above_hull_meV_per_atom": 5, "magnetic_order": "none"}, "notes_on_the_results": {"notes": ["The remaining notes are on the crystal's structure and ground state.", "No moments are counted, by the atomic spheres and the net moment, but the run that gives the ground state's energy is spin-polarised, which the real crystal may not be. Its spin density's absolute value adds up to 0.13 μB per atom. Other results here may be for a state without spin."]}, "run_times": {"this_property": ["Our DFT code, r²SCAN single point with Bader charges (18 atoms, 120 k-points, spin-polarised): 14 min on 32 vCPUs (AMD EPYC)."]}}